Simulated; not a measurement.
{"formula": "YBi15O24", "space_group": "Pm", "property": "surface energy and band edges", "of": {"face": "(0 1 2)", "terminations": ["half a plane of Bi, with 2 O at 0.40 Å and 3 Bi at 1.04 Å beneath it as cut", "half a plane of Bi, with 2 O at 0.45 Å and Y at 1.00 Å beneath it as cut"]}, "method": {"name": "r²SCAN on a slab", "program": "dft"}, "notes": ["The cut leaves half of one plane on each side, and a face that ends in a whole plane can have very different values.", "The slab's two sides differ, so its energy and stress are their means, and any pair of numbers is in the order of the terminations.", "The slab is bare and stoichiometric. A learned potential (PET-OMat) chose its cut.", "The values leave out spin–orbit coupling.", "The remaining notes are on the crystal's structure and ground state.", "The gap in r²SCAN is typically 20 to 30% too narrow, by our tests.", "With spin–orbit coupling a gap in r²SCAN is usually too narrow, so it needn't be nearer the real one than the gap without."], "caution": "Some of these results are doubtful; see the notes after them.", "values": {"mean_surface_energy_J_per_m2": null, "ionisation_energy_eV": null, "electron_affinity_eV": null}, "structure": {"cell": {"a": 7.856, "b": 7.679, "c": 11.31, "beta": 91.13}, "sites": [["Y", "1a", -0.0014, 0, -0.0043], ["Bi", "1a", 0.0303, 0, 0.5055], ["Bi", "1a", 0.5288, 0, 0.0175], ["Bi", "1a", 0.5477, 0, 0.5073], ["Bi", "1b", 0.0481, 0.5, 0.5064], ["Bi", "1b", 0.0587, 0.5, 0.0184], ["Bi", "1b", 0.5334, 0.5, 0.5184], ["Bi", "1b", 0.5373, 0.5, 0.0153], ["Bi", "2c", 0.2705, 0.2498, 0.26], ["Bi", "2c", 0.2916, 0.252, 0.7618], ["Bi", "2c", 0.7745, 0.2451, 0.2566], ["Bi", "2c", 0.7902, 0.2476, 0.7599], ["O", "1a", 0.7703, 0, 0.0922], ["O", "1a", 0.7851, 0, 0.3375], ["O", "1a", 0.7918, 0, 0.588], ["O", "1a", 0.7922, 0, 0.8369], ["O", "1b", 0.2723, 0.5, 0.1852], ["O", "1b", 0.2927, 0.5, 0.4349], ["O", "1b", 0.2898, 0.5, 0.6863], ["O", "1b", 0.2943, 0.5, 0.9343], ["O", "2c", 0, 0.2768, 0.8866], ["O", "2c", 0.0953, 0.2031, 0.6308], ["O", "2c", 0.1033, 0.2015, 0.117], ["O", "2c", 0.4882, 0.2039, 0.1438], ["O", "2c", 0.4937, 0.1999, 0.6388], ["O", "2c", 0.602, 0.2973, 0.3948], ["O", "2c", 0.5997, 0.2996, 0.8903], ["O", "2c", 0.9969, 0.3002, 0.3742]], "relaxed_in": "r²SCAN", "starting_structure": "a calculated one from the Materials Project", "slab": {"atoms": 200, "thickness_A": 22.8, "surface_cell": {"a": 7.86, "b": 19.07, "gamma": 90.7}}}, "ground_state": {"method": "r²SCAN", "program": "dft", "energy_above_hull_meV_per_atom": 34, "magnetic_order": "none"}, "notes_on_the_results": {"notes": ["As cut, the slab has an electric field inside, from a polar cut or from charge that passes between its sides, and it wasn't relaxed. Another termination of this face needn't have one. Such a field tilts a slab's levels, and makes its energy depend on its thickness. So its figures are unreliable, and none is given as a value.", "The cut breaks 8.0 Bi–O (2.10 to 2.68 Å) and 1.3 Y–O (2.40 to 2.46 Å) bonds per nm², besides 6.7 Bi–O (2.70 to 2.94 Å) contacts, for the two new faces together.", "The remaining notes are on the crystal's structure and ground state.", "The ground state's band edges weren't searched for again with spin–orbit coupling, so its gap with that may be too wide."], "on_the_method": {"known_error": "None applies, since it gives no value."}}, "run_times": {"this_property": ["The learned potential PET-OMat, first guess at the structure, which DFT may not use (40 atoms): 12 s on 4 vCPUs (AMD EPYC).", "The learned potential PET-OMat, screening and relaxations of candidate slabs, 5 runs (at most 128 atoms): from 3.6 min (1 face) to 23 min (14 faces) on 16 vCPUs (AMD EPYC), summing to 42 min.", "r²SCAN single point, 7 runs: from 47 s (80 atoms, 2 k-points, cell with vacuum) to 8.9 min (120 atoms, 6 k-points, cell with vacuum) on 4 vCPUs, summing to 27 min.", "r²SCAN single point, 4 runs: from 9 s (200 atoms, 6 k-points, cell with vacuum) to 29 s (200 atoms, 20 k-points, cell with vacuum) on one H100 GPU, summing to 65 s.", "r²SCAN single point, 10 runs: from 55 s (120 atoms, 2 k-points, cell with vacuum) to 13 min (120 atoms, 28 k-points, cell with vacuum) on 16 vCPUs, summing to 39 min.", "r²SCAN single point, 4 runs: from 42 s (40 atoms, 28 k-points) to 4.2 min (120 atoms, 4 k-points, cell with vacuum) on 4 vCPUs, summing to 8.2 min.", "r²SCAN relaxation in a fixed cell, 3 runs (cell with vacuum): from 1.7 min (80 atoms, 6 k-points, 12 steps) to 23 min (200 atoms, 4 k-points, 26 steps) on 16 vCPUs (AMD EPYC), summing to 28 min.", "r²SCAN single point with band energies (120 atoms, 6 k-points, bands at 17 k-points, cell with vacuum): 2.5 min on 16 vCPUs (AMD EPYC).", "r²SCAN single point with band energies, 2 runs (40 atoms, bands at 1 k-point): 23 s (12 k-points) and 77 s (18 k-points) on 4 vCPUs (Intel Xeon).", "r²SCAN single point with band energies (200 atoms, 4 k-points, bands at 14 k-points, cell with vacuum): 17 s on one H100 GPU.", "HSE06 single point with band energies (40 atoms, 18 k-points, bands at 1 k-point): 55 s on 32 vCPUs (Intel Xeon).", "HSE06 single point, 2 runs (2 k-points, cell with vacuum): 1.7 min (80 atoms) and 6.8 min (120 atoms) on 16 vCPUs.", "r²SCAN relaxation in a fixed cell (120 atoms, 4 k-points, cell with vacuum, 16 steps): 4.0 min on 16 vCPUs (AMD EPYC).", "Together these used 36 vCPU-hours and 82 s of an H100.", "These runs were for 7 cuts of its faces together."]}}